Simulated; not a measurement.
{"formula": "Ce3MnGaS7", "space_group": "P6_3", "property": "band gap and magnetic moments under pressure", "method": {"name": "r²SCAN, from cells of slightly less and more volume with the shape and atoms relaxed, at 0 K", "program": "dft", "known_error": "In our tests of r²SCAN on nine mostly stiff crystals without moments, the gap's dE/d ln V was on average 1.0 eV from the measured one and its dE/dP 7 meV per GPa, though a soft crystal's error per GPa can be many times that, and those tests say nothing of a magnet's slopes."}, "notes": ["The remaining notes are on the crystal's structure and ground state.", "r²SCAN leaves the 4f electron of trivalent Ce at the Fermi level, which can make an insulator a metal. A partly filled 4f shell has several states in r²SCAN, and a calculation can end in one that is up to 0.1 eV per atom above the lowest.", "r²SCAN can choose the wrong magnetic order, or give one to a crystal that really has none."], "caution": "Some of these results are doubtful; see the notes after them.", "values": {"gap_slope_with_pressure_meV_per_GPa": null, "gap_slope_with_log_volume_eV": null, "least_direct_gap_slope_with_log_volume_eV": null, "log_moment_slope_with_log_volume": null, "hydrostatic_bulk_modulus_GPa": null}, "structure": {"cell": {"a": 10.128, "c": 6.079}, "sites": [["Ce", "6c", 0.1438, 0.3755, 0], ["Mn", "2a", 0, 0, 0.2903], ["Ga", "2b", "1/3", "2/3", 0.4186], ["S", "2b", "1/3", "2/3", 0.7872], ["S", "6c", 0.0923, 0.2356, 0.5495], ["S", "6c", 0.0974, 0.5788, 0.2696]], "relaxed_in": "r²SCAN", "starting_structure": "a calculated one from the Open Quantum Materials Database"}, "ground_state": {"method": "r²SCAN", "program": "dft", "energy_above_hull_meV_per_atom": 0, "band_gap_eV": 0.94, "magnetic_order": "antiferromagnetic", "kind_of_order_is_decided_in_this_method": false}, "notes_on_the_results": {"notes": ["Under pressure the energy jumps in a strained cell, as it does where the electrons end in another state, so no slope is given.", "Its elastic constants didn't settle whether the structure is mechanically stable, and these results are for it with its symmetry kept.", "The remaining notes are on the crystal's structure and ground state.", "The magnetic order is undecided, since the lowest states are too close to rank with confidence.", "Beside the open 4f shell of trivalent Ce, the gap in r²SCAN usually opens at the 4f levels, and one of this size was typically a third of HSE06's in our tests."]}, "run_times": {"this_property": ["r²SCAN relaxation in a fixed cell, with its SCF unconverged, 4 runs (24 atoms, 96 k-points, spin-polarised): 5.4 to 7.8 min each on 16 vCPUs (AMD EPYC), summing to 26 min.", "r²SCAN relaxation in a fixed cell, 4 runs (24 atoms, 96 k-points, spin-polarised): from 21 min (6 steps) to 43 min (10 steps) on 32 vCPUs (AMD EPYC), summing to 2.0 h.", "Together these used 72 vCPU-hours."]}}